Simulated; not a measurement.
{"material": "amorphous Al₇₉Y₂₁ oxide", "family": "amorphous high-κ oxides", "design": {"base": "Al", "second": "Y", "second_percent": 21, "third": null, "third_percent": 0, "fourth": null, "fourth_percent": 0, "nitrogen": 0}, "nominal_atomic_percent": {"Al": 31.6, "O": 60.0, "Y": 8.4}, "method": "One cell of this glass, which learned potentials quenched from the melt and DFT then relaxed. One cell's values scatter about the glass's. Springs kept the hot anions from pairing. So fast a quench leaves more disorder than a real glass has, and the composition may really crystallise or unmix. VASP then calculated the cells in r²SCAN+rVV10 at one k-point, without spin. A learned potential proposes how the ions follow a strain or a field, and directions in which it slides are pinned. That can leave one cell's modulus a fifth too high. The moduli are Voigt's averages, an upper bound. Neighbours are counted within 1.32 times the cation's usual distance to its three nearest anions, and their means are over the cations. The mean bond length averages each kind of bond's median. The formation energy is from the elements' crystals and molecules, with no correction. The electrons' responses are plain r²SCAN's. The spectrum is of independent electrons on a finer mesh, with the empty bands raised by HSE06's shift. Tauc's line is fitted where α is 30,000 to 200,000 per cm, and no gap is given where it ends well below the cells' lowest transitions. The index is at 633 nm, from ε∞ in a finite field, with that spectrum's dispersion.", "check_against_measurements": {"summary": "Against measurements on dense films and bulk glasses of oxides and oxynitrides, this method's mean error, and its root-mean-square error in a change, were: density 1% low and 5% (45 cases); Young's modulus 18% low and 21% (29 cases); index 1% high and 3% (34 cases); dielectric constant κ 3% low and 37% (76 cases); Tauc gap 13% low and 23% (31 cases, and 1 with no value). Over amorphous materials of all sorts, they were 1% high and 2% for 50 bond lengths, and 1% high and 13% for 53 coordination numbers. No formation energy or thermal conductivity was compared.", "properties": {"density": {"bar": "met", "least_change_taken_as_resolved": "12%"}, "Young's modulus": {"bar": "missed, with an error in a change of 21% (23% among films), against a bar of 11% and 64% for predicting no change", "least_change_taken_as_resolved": "26%"}, "refractive index": {"bar": "missed, with an error in a change of 4.1% among films, against a bar of 3.5% and 19% for predicting no change", "least_change_taken_as_resolved": "7%"}, "dielectric constant κ": {"bar": "missed, with an error in a change of 37% (45% among films), against a bar of 15% and 90% for predicting no change", "least_change_taken_as_resolved": "57%"}, "Tauc gap": {"bar": "missed, with an error in a change of 23%, against a bar of 9% and 39% for predicting no change", "least_change_taken_as_resolved": "26%"}, "mean bond length": {"bar": "missed, with an error in a change of 2.7% among films, against a bar of 2% and 22% for predicting no change", "least_change_taken_as_resolved": "4%"}, "mean coordination number": {"bar": "missed, with an error in a change of 13% (15% among films), against a bar of 10% and 69% for predicting no change", "least_change_taken_as_resolved": "17%"}}}, "atoms_in_the_cell": {"Al": 32, "O": 60, "Y": 8}, "density_g_per_cm3": 3.737, "youngs_modulus_gpa": 136.166, "mean_coordination": 4.9, "mean_bond_length_angstrom": 1.946, "formation_energy_ev_per_atom": -3.378, "bulk_modulus_gpa": 103.434, "shear_modulus_gpa": 53.165, "failures": [], "structure_from_the_learned_potential": {"cubic_cell_side_angstrom": 10.417, "positions_angstrom": {"Al": [[9.92, 10.056, 5.641], [2.752, 3.094, 7.436], [8.086, 1.998, 5.916], [10.137, 3.531, 8.151], [7.09, 8.75, 7.677], [4.488, 8.23, 8.709], [2.43, 0.685, 6.097], [6.185, 6.511, 10.214], [1.094, 0.908, 8.744], [5.275, 9.359, 1.133], [6.571, 2.111, 0.401], [8.264, 0.136, 1.421], [0.797, 1.832, 3.956], [0.269, 2.984, 0.993], [2.729, 9.754, 3.313], [2.477, 8.576, 10.402], [8.215, 1.116, 8.704], [10.361, 8.781, 8.346], [5.052, 1.926, 5.055], [0.697, 0.179, 0.968], [7.316, 5.906, 2.54], [1.816, 8.294, 5.515], [1.587, 4.774, 3.404], [8.961, 5.001, 0.246], [1.348, 5.73, 0.562], [9.208, 6.286, 7.851], [4.861, 9.099, 5.658], [5.233, 3.942, 2.462], [1.964, 6.192, 8.035], [3.844, 4.318, 9.866], [8.149, 2.967, 2.915], [3.571, 5.749, 5.732]], "O": [[0.748, 0.89, 5.472], [5.312, 5.175, 9.459], [4.072, 3.805, 1.131], [10.17, 3.806, 9.877], [6.437, 2.601, 5.969], [6.684, 8.471, 5.943], [0.382, 1.618, 2.227], [5.183, 0.993, 0.67], [8.335, 0.295, 5.922], [9.568, 9.271, 4.139], [8.668, 2.586, 7.573], [9.047, 2.627, 4.576], [1.105, 2.51, 7.814], [0.52, 8.938, 6.568], [8.072, 5.743, 6.472], [4.536, 7.482, 4.873], [4.742, 9.318, 7.4], [7.82, 4.662, 3.698], [3.051, 9.619, 5.353], [9.18, 3.702, 1.642], [2.738, 4.766, 7.057], [7.923, 1.154, 2.821], [0.403, 7.007, 8.495], [2.962, 7.491, 8.933], [2.272, 5.133, 9.602], [2.182, 7.2, 1.157], [4.332, 9.302, 2.671], [9.727, 9.619, 1.323], [5.465, 0.21, 4.921], [4.67, 2.659, 3.493], [9.833, 0.265, 8.4], [3.585, 2.074, 6.152], [7.838, 7.345, 3.373], [5.187, 5.222, 6.284], [1.088, 9.481, 9.69], [1.765, 8.301, 3.726], [8.709, 8.093, 7.98], [4.138, 9.407, 10.047], [2.393, 6.958, 6.387], [2.533, 0.442, 7.848], [3.095, 5.381, 4.013], [10.112, 6.238, 0.816], [1.087, 3.472, 4.404], [6.676, 3.238, 1.737], [1.204, 1.617, 10.408], [6.945, 9.458, 1.634], [1.483, 4.249, 1.677], [10.357, 4.952, 7.191], [2.47, 1.06, 3.643], [3.74, 2.852, 8.88], [2.223, 9.939, 1.513], [8.259, 5.285, 8.999], [6.457, 2.436, 9.094], [6.947, 10.365, 8.371], [5.21, 7.486, 0.913], [7.472, 5.882, 0.838], [5.596, 5.596, 2.938], [6.153, 7.621, 8.793], [0.32, 5.949, 3.736], [8.169, 1.283, 0.096]], "Y": [[6.538, 6.405, 5.124], [4.787, 0.831, 8.661], [10.156, 7.759, 2.651], [7.377, 9.638, 4.019], [3.911, 7.062, 2.725], [3.352, 1.772, 1.739], [9.629, 4.725, 5.09], [6.584, 4.26, 7.771]]}}, "structure_relaxed_by_dft": {"cubic_cell_side_angstrom": 10.404, "positions_angstrom": {"Al": [[9.899, 10.046, 5.64], [2.748, 3.089, 7.421], [8.068, 1.995, 5.914], [10.126, 3.533, 8.142], [7.078, 8.744, 7.662], [4.479, 8.212, 8.694], [2.422, 0.682, 6.089], [6.182, 6.504, 10.199], [1.095, 0.904, 8.73], [5.274, 9.345, 1.129], [6.573, 2.109, 0.403], [8.268, 0.137, 1.416], [0.797, 1.819, 3.946], [0.276, 2.977, 0.996], [2.736, 9.738, 3.308], [2.477, 8.563, 10.391], [8.201, 1.125, 8.695], [10.347, 8.772, 8.342], [5.037, 1.93, 5.05], [0.71, 0.176, 0.964], [7.301, 5.901, 2.539], [1.809, 8.287, 5.507], [1.586, 4.766, 3.404], [8.945, 4.985, 0.254], [1.339, 5.719, 0.556], [9.195, 6.285, 7.849], [4.849, 9.087, 5.65], [5.218, 3.94, 2.462], [1.953, 6.177, 8.02], [3.837, 4.309, 9.848], [8.134, 2.965, 2.915], [3.568, 5.754, 5.722]], "O": [[0.741, 0.89, 5.467], [5.3, 5.173, 9.446], [4.063, 3.796, 1.126], [10.159, 3.795, 9.868], [6.419, 2.598, 5.968], [6.666, 8.464, 5.932], [0.38, 1.601, 2.222], [5.184, 0.987, 0.663], [8.311, 0.292, 5.921], [9.552, 9.263, 4.137], [8.661, 2.587, 7.561], [9.022, 2.623, 4.573], [1.105, 2.51, 7.804], [0.519, 8.933, 6.565], [8.064, 5.736, 6.471], [4.518, 7.467, 4.878], [4.731, 9.305, 7.389], [7.807, 4.657, 3.698], [3.043, 9.608, 5.343], [9.17, 3.688, 1.646], [2.741, 4.76, 7.043], [7.905, 1.155, 2.812], [0.399, 7.002, 8.497], [2.956, 7.471, 8.922], [2.264, 5.115, 9.585], [2.184, 7.183, 1.146], [4.342, 9.293, 2.675], [9.725, 9.603, 1.312], [5.451, 0.214, 4.912], [4.659, 2.654, 3.488], [9.816, 0.271, 8.393], [3.569, 2.073, 6.133], [7.818, 7.344, 3.367], [5.179, 5.218, 6.28], [1.093, 9.473, 9.671], [1.765, 8.292, 3.718], [8.697, 8.088, 7.959], [4.136, 9.39, 10.032], [2.379, 6.95, 6.378], [2.537, 0.447, 7.838], [3.099, 5.365, 4.006], [10.093, 6.226, 0.823], [1.079, 3.461, 4.394], [6.661, 3.235, 1.739], [1.217, 1.618, 10.394], [6.946, 9.449, 1.613], [1.477, 4.25, 1.677], [10.358, 4.958, 7.188], [2.463, 1.052, 3.638], [3.755, 2.851, 8.851], [2.234, 9.915, 1.506], [8.251, 5.273, 8.994], [6.467, 2.43, 9.08], [6.937, 10.353, 8.367], [5.208, 7.477, 0.911], [7.457, 5.864, 0.84], [5.583, 5.589, 2.935], [6.15, 7.612, 8.777], [0.328, 5.95, 3.745], [8.175, 1.29, 0.099]], "Y": [[6.535, 6.397, 5.118], [4.792, 0.828, 8.649], [10.13, 7.747, 2.644], [7.356, 9.631, 4.004], [3.898, 7.052, 2.72], [3.356, 1.763, 1.737], [9.618, 4.716, 5.09], [6.568, 4.263, 7.759]]}}, "run_times": ["melt and quench on the learned potential PET-MAD-S 1.6, 6 runs (100 atoms): 3,110 to 4,288 s each on 4 vCPUs (AMD EPYC, Intel Xeon).", "r²SCAN+rVV10 relaxation in VASP, 6 runs (100 atoms): 208 to 643 s each on 16 vCPUs (AMD EPYC, Intel Xeon).", "r²SCAN response to a field in VASP, 4 runs (100 atoms): 832 to 1,912 s each on 16 vCPUs (AMD EPYC, Intel Xeon).", "r²SCAN+rVV10 force constants in VASP, 4 runs (100 atoms): 391 to 484 s each on 16 vCPUs (AMD EPYC, Intel Xeon).", "r²SCAN+rVV10 elastic constants in VASP, 6 runs (100 atoms): 559 to 1,022 s each on 16 vCPUs (AMD EPYC, Intel Xeon).", "HSE06 levels in VASP, 4 runs (100 atoms): 124 to 392 s each on 16 vCPUs (AMD EPYC, Intel Xeon).", "r²SCAN optical spectrum in VASP, 4 runs (100 atoms): 426 to 762 s each on 16 vCPUs (AMD EPYC)."]}